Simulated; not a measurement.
{"formula": "GaSe2", "space_group": "Pm", "property": "orbital make-up of the electronic states", "method": {"name": "r²SCAN+rVV10, with Löwdin's projections of the states", "program": "our DFT code", "known_error": "In our tests on 61 crystals, our DFT code and VASP agreed within 0.05 eV on a centre and 1 point on a share nine times in ten, but another choice of orbitals often changes a share by 10 to 60% of itself, and typically moves a centre by 0.1 eV, or by 0.3 for an early metal's d and 0.7 for a metal's p."}, "notes": ["Our DFT code projects the states on free atoms' orbitals, made orthogonal by Löwdin's method, and our own script averages over energy, so counts and shares are approximate.", "A shell's centre is the mean energy of the middle 80% of its filled states, over all its element's atoms, and its marks are the means around their 10% and 90% points. Its count includes its share of the bonds, so a formally empty shell has one too.", "Energies are from the valence-band top, and states are counted down to −17 eV. A shell may have gaps between its marks, so its centre is a mean and needn't be a level. Weight in a distant band can pull a mark far out, and the centre too.", "The shares of the highest filled and the lowest empty state are means over any states that are degenerate with them. Those within 0.3 eV can differ, since a flatter band nearby can outweigh that state.", "The rest of the states lies in shells that aren't named, such as most elements' outer s, or in no orbital, as between the atoms.", "These states are calculated without spin–orbit coupling, which would split Se 4p."], "caution": "The crystal's structure or ground state is in some doubt; see the notes after the results.", "structure": {"cell": {"a": 5.867, "b": 3.723, "c": 7.082, "beta": 102.98}, "sites": [["Ga", "1a", 0, 0, 0], ["Ga", "1b", 0.2765, 0.5, 0.7404], ["Se", "1a", 0.2922, 0, 0.4964], ["Se", "1a", 0.4132, 0, 0.9957], ["Se", "1a", 0.9043, 0, 0.3063], ["Se", "1b", 0.8606, 0.5, 0.7764]], "relaxed_in": "r²SCAN+rVV10", "starting_structure": "a calculated one from the Alexandria database"}, "values": {"filled_shells": {"Ga 4s": {"electrons_per_atom": 1.1, "centre_eV": -7.74, "lower_mark_eV": -14.4, "upper_mark_eV": -4.6}, "Ga 4p": {"electrons_per_atom": 1.7, "centre_eV": null, "lower_mark_eV": null, "upper_mark_eV": -2.6}, "Se 4p": {"electrons_per_atom": 4.3, "centre_eV": -3.59, "lower_mark_eV": -6.8, "upper_mark_eV": -1.5}}, "shares_within_0.3_eV_of_the_valence_band_top_percent": {"Se 4p": 95, "Ga 4p": 3, "the rest": 2}, "shares_within_0.3_eV_of_the_conduction_band_bottom_percent": {"Se 4p": 41, "Ga 4s": 33, "Ga 4p": 12, "the rest": 14}, "shares_of_the_highest_filled_state_percent": {"Se 4p": 97, "Ga 4p": 1, "the rest": 1}, "shares_of_the_lowest_empty_state_percent": {"Se 4p": 38, "Ga 4s": 28, "Ga 4p": 15, "the rest": 19}}, "ground_state": {"method": "r²SCAN+rVV10", "program": "our DFT code", "energy_above_hull_meV_per_atom": 105, "magnetic_order": "none"}, "notes_on_the_results": {"notes": ["Part of Ga 4p lies far down, among the s bands, which pull its lower mark down to −14.7 eV, and can pull its centre too, which comes out at −6.80 eV, so neither is given as a value.", "The remaining notes are on the crystal's structure and ground state.", "The crystal's relaxation began in space group P1 with 6 atoms in the primitive cell, and ended within 0.03 Å of the higher symmetry of space group Pm.", "In r²SCAN+rVV10, a gap as narrow as this crystal's is often half the real one, or less."]}, "run_times": {"this_property": ["Our DFT code, r²SCAN+rVV10 single point with density of states (6 atoms, 200 k-points, 1,200-point k-mesh for the density of states): 46 s on 16 vCPUs (AMD EPYC)."]}}